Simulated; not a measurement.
{"formula": "Mn4Co5Zn", "space_group": "P4/mmm", "property": "altermagnetism and spin splitting", "method": {"name": "r²SCAN", "program": "dft", "known_error": "Its classing of a given order agreed with a second analysis for all 137 antiferromagnets in our tests, so it is as sure as the calculated order and structure."}, "notes": ["These values belong to the calculated collinear order, which may well not be the real one, and another order would have others.", "The remaining notes are on the crystal's structure and ground state.", "r²SCAN puts the magnetic metals Cr, Fe and Co too low in energy beside many of their compounds, so one that has been made can seem unstable, most of all where that element is among its competing phases.", "r²SCAN can give a metal moments that are too large, or that the real one lacks, and can choose the wrong order.", "r²SCAN's large moments on Mn made several metals' volumes over 5% too large in our tests."], "caution": "The crystal's structure or ground state is in some doubt; see the notes after the results.", "values": {"is_altermagnet": false, "largest_spin_moment_within_a_sphere_μB": 3.02}, "structure": {"cell": {"a": 2.859, "c": 14.074}, "sites": [["Mn", "2g", 0, 0, 0.1002], ["Mn", "2g", 0, 0, 0.3006], ["Co", "1c", 0.5, 0.5, 0], ["Co", "2h", 0.5, 0.5, 0.1999], ["Co", "2h", 0.5, 0.5, 0.3978], ["Zn", "1b", 0, 0, 0.5]], "relaxed_in": "r²SCAN", "starting_structure": "a calculated one from the Alexandria database"}, "ground_state": {"method": "r²SCAN", "program": "dft", "energy_above_hull_meV_per_atom": 97, "magnetic_order": "antiferromagnetic", "kind_of_order_is_decided_in_this_method": false}, "notes_on_the_results": {"notes": ["In the calculated order, spins are parallel out to 2.86 Å, and opposed in all of the Co3–Co3 pairs at 2.88 Å and in none of the Co2–Co3 pairs at 3.99 Å. An element's sites are numbered as they come in the structure. The real crystal's pattern can be another.", "It isn't an altermagnet, since a translation takes one spin's atoms to the other's, which makes the two spins' bands the same at every k-point. None of the orders that were searched is one.", "The remaining notes are on the crystal's structure and ground state.", "The magnetic order is undecided, since the lowest states are too close to rank with confidence."]}}